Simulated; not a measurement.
{"formula": "CaPdAsO6", "space_group": "P312", "property": "magnetic ordering temperature, exchange couplings and magnons", "method": {"name": "r²SCAN linear response, with a classical Monte Carlo", "program": "The DFT code and UppASD 6.0.2", "known_error": "Our tests had too few crystals with such spins to give its error, but a weak ferromagnet's temperature can be over ten times too high."}, "notes": ["These values belong to the calculated collinear order, which may well not be the real one, and another order would have others.", "The spins are turned slightly, with all the electrons free to relax, and the energy is mapped on E = −Σ J e·e over pairs of unit vectors, so a positive J favours parallel spins.", "The response is on a k-mesh of 1,000 points, with 102 empty bands and a smearing of 0.1 eV.", "The Curie–Weiss temperature is much rougher than an ordering temperature, and can have the wrong sign where couplings compete.", "The remaining notes are on the crystal's structure and ground state.", "Without a U, r²SCAN can turn an insulating oxide or halide with moments into a metal.", "r²SCAN can give a metal moments that are too large, or that the real one lacks, and can choose the wrong order."], "caution": "Some of these results are doubtful; see the notes after them.", "structure": {"cell": {"a": 5.007, "c": 5.028}, "sites": [["Ca", "1a", 0, 0, 0], ["Pd", "1d", "1/3", "2/3", 0.5], ["As", "1f", "2/3", "1/3", 0.5], ["O", "6l", 0.3777, 0.0207, 0.7065]], "relaxed_in": "r²SCAN", "starting_structure": "a calculated one from the Alexandria database"}, "values": {"curie_temperature_K": null}, "ground_state": {"method": "r²SCAN", "program": "dft", "energy_above_hull_meV_per_atom": 93, "magnetic_order": "ferromagnetic"}, "notes_on_the_results": {"notes": ["None of the figures below is given as a value, since its spins lie on molecules or small clusters, whose atoms turn together, and the model takes each atom for a spin of its own.", "An oxide or a halide without a gap is often a false metal, whose couplings can be far from the real crystal's.", "In this calculation it is a metal. Its spins are Pd 0.28 and O 0.12 μB, with what they induce around them.", "The chief couplings in meV, each with the first atom's number of such neighbours: Pd–O +6.11 (6 at 1.97 Å), +3.12 (6 at 3.51 Å); O–O −1.17 (1 at 2.46 Å), +0.46 (2 at 2.61 Å), +7.02 (1 at 2.67 Å), +4.09 (1 at 2.88 Å), +0.26 (2 at 2.90 Å), +1.32 (2 at 3.19 Å), +1.58 (1 at 3.24 Å), −2.13 (1 at 3.92 Å). They are chosen by strength, number and nearness, and the strongest left out is Pd–Pd +0.98 (6 at 5.01 Å).", "All of one atom's couplings add up to: Pd +61.8, O +24.5 meV. The model fades them out between 7 and 14 Å, and each sum is of the faded ones, though the chief couplings are given whole.", "In the model this order is stable against every small turn, so no spiral, canting or other order lies lower.", "In a classical Monte Carlo (UppASD) it orders at 89 K, against 131 K in mean field. Moments this small change their size as they turn, which the model leaves out, so the temperatures may be wrong by a factor of two or more. The Curie–Weiss temperature is +129 K.", "Magnons, by UppASD's linear spin-wave theory without anisotropy: their band is 631 meV wide, and the stiffness D of ħω = Dq² is 457 meV Å², the geometric mean of three principal values that run from 310 to 560. That is an exchange stiffness A of 1.7 pJ/m. The higher magnons would be broadened by the electrons' spin flips. The model holds these small moments at a fixed size, so its magnons may be far off.", "The remaining notes are on the crystal's structure and ground state.", "The Pd ions lie on a symmetry axis and, by a rough count from the net moment, may have their d level partly filled. Uniform strains that split it led to no clearly lower state, but no run started from a Jahn–Teller distortion that alternates from ion to ion. So r²SCAN could have missed a gap that needs such a distortion, or an order of the orbitals or charges."]}, "run_times": {"this_property": ["r²SCAN single point (9 atoms, 150 k-points, spin-polarised, light settings): 11 s on 4 vCPUs (AMD EPYC).", "r²SCAN single point with exchange couplings (9 atoms, 10×10×10 k-mesh, spin-polarised): 40 min on 16 vCPUs (AMD EPYC).", "UppASD, classical Heisenberg Monte Carlo temperature scan with the model's ground state and spin waves (7 spins and 2,540 couplings per cell, supercells of some thousands of spins): 32 s on 16 vCPUs (AMD EPYC).", "Together these used 11 vCPU-hours."]}}